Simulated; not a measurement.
{"defect": "Al in place of Hf", "place": "3.3 Å from the electrode's outer plane at interface 1, in the monoclinic HfO₂", "stack": "monoclinic HfO₂(010) between Mo(110) electrodes with 5.6 more O per nm²", "series": ["Al in place of the oxide's cation, in a stack of monoclinic HfO₂(010) between Mo(110) electrodes with 5.6 more O per nm², by its depth", "Impurities in place of the oxide's cation at interface 1, in a stack of monoclinic HfO₂(010) between Mo(110) electrodes with 5.6 more O per nm², by the element", "Al in place of the oxide's cation at the interface, for monoclinic HfO₂ between electrodes, by the electrode"], "model": "The clean cell has 255 atoms and an area of 107 Å², with sides of 10.6 and 10.2 Å. It repeats the electrode and the oxide with no vacuum, so it's a shorted capacitor with two interfaces, whose outer planes of metal are 21.5 Å apart. The electrode is 5 atomic planes of bcc Mo(110). It's strained by +2.5% and −1.0% in the plane, to fit the oxide, which has r²SCAN's lattice. The oxide has 6 O atoms beyond its formula for each interface. From interface 1 to 2, its planes of 8 cations have 14, 16, 16, 16, 16, 16, 16 and 14 O atoms before, between and after them. The learned potential PET-MAD annealed its faces from 2200 K, with springs that kept the electrode whole and the layers from mixing. r²SCAN took the lowest of 3 such stacks, tried 14 local disturbances on it (none of the last round lowered it by over 0.06 eV), and relaxed its atoms and period. It is one model, and a real interface has many structures.", "method": "Plane-wave PAW DFT, with waves that fade out about a cutoff of 510 eV and end at 561, a shifted 2×2×1 k-mesh and 0.2 eV of Gaussian smearing, extrapolated to none. The meta-GGA r²SCAN relaxed all the atoms. The screened hybrid HSE06, the meta-GGA LAK and the GGA PBEsol are single points on its structures. Each functional's last run had a search for lower electronic states, and a free spin unless a note says otherwise. A hybrid gives the oxide the widest gap of these, and is the least suited to the metal. The learned potential PET-MAD relaxed 25 starts at this site. r²SCAN relaxed 3 of the resulting forms. Before r²SCAN's lowest form was chosen, another learned potential relaxed 64 distortions of the best so far, which gave no new form to try. The lattice is the clean stack's. Every formation energy includes r²SCAN's step to a 4×4×1 mesh, which is +0.04 eV. The oxide's band edges are its bulk's in the same functional, lined up by the potential at its inner atoms. The cell is neutral, so any charge on the defect comes from the electrodes, whose Fermi level sets it. Every value is for this cell's 9.4 × 10¹³ defects per cm², with no correction to a lone defect. Inside the oxide that density favours smaller charges, lowers a positive defect's levels and raises a negative one's. No value has vibrations or temperature.", "known_errors": "Against 10 measured barriers for electrons, in stacks with stoichiometric interfaces, HSE06 was 1.34 eV off on average (42% of their size), mostly too low. That failed our check, as it did no better between like cases than predicting no change. Against 8 measured barriers for electrons, in stacks with oxidised interfaces, HSE06 was 0.80 eV off on average (25% of their size), mostly too low. That failed our check, as it did no better between like cases than predicting no change. A defect's shift of the barrier had the measured sign in 9 of 9 cases in HSE06, as a median over sites, though 7 of those medians were under 0.1 eV. No formation energy or size of a shift was checked. Where this model's barriers differ from a real gate's, a defect inside the oxide can take another charge there, and its energy differs by about its charge times that. In r²SCAN, doubling the cell's area (at one k-point) lowered the formation energies of charged defects inside the oxide by 0.07 to 0.21 eV in HfO₂ (four cases, averaging 3.5% of their mean size) and by 0.4 to 0.5 eV in SiO₂ (three, 23%). It moved two in amorphous Al₂O₃ by −0.1 and +0.7 eV, the second of which had rebuilt the small cell's glass, and two at an interface by up to 0.06 eV. A harder search, from other random starts, agreed within 0.02 eV in 22 of 23 sampled cases, and lowered one O vacancy in a glass by 1.4 eV (23%). Both used only PET-MAD. Further starts from another learned potential lowered 5 of 50 cases by over 0.1 eV, by a median of 0.4 eV (19%) and up to 4.8, and the method says whether this case had those. No search annealed, so a lower form can still be missed, above all in a glass.", "notes": ["In r²SCAN O79 has left its site, 1.9 Å from the electrode's outer plane at interface 1, for a place 1.8 Å away and 1.2 Å from the electrode's outer plane at interface 1. So the values are of the defect together with that rearrangement."], "conventions": "A formation energy exchanges atoms with fcc Al and hcp Hf. A solid element has its r²SCAN structure and no spin, and a hybrid's energy for a metal is a doubtful zero. Edges and peaks count from the Fermi level, and the near atoms' places from the defect, with z rising through the oxide from interface 1 to 2. The barrier runs from the Fermi level to the oxide's conduction edge. The bands' shift fades towards a far electrode because the two are shorted. The barrier's shift follows that of the bands back to the nearer interface, and a positive one raises the electrode's effective work function. A peak is one in the density of Kohn–Sham states on the oxide's atoms near the defect, between −5 and +2.8 eV, and isn't a charge transition level. An orbital of both spins that lay wholly on those atoms would count as two states.", "the_site_in_the_clean_stack_in_r²SCAN": [{"atom": "Hf91", "bonds_angstrom": ["O 2.04", "O 2.05", "O 2.08", "O 2.15", "O 2.15", "O 2.15", "O 2.27"], "bader_charge": 2.71}], "formation_energy_eV": {"HSE06": 1.98, "LAK": 1.89, "r²SCAN": 2.03, "PBEsol": 2.03}, "electron_barrier_of_the_clean_interface_eV": {"HSE06": 1.72, "LAK": 1.47, "r²SCAN": 1.32, "PBEsol": 1.06}, "shift_of_that_barrier_eV": {"HSE06": 0.05, "LAK": 0.05, "r²SCAN": 0.05, "PBEsol": 0.04}, "agreement_of_the_functionals": {"formation_energy": "the same sign in all, with a spread of 0.14 eV, or 7% of its mean size", "shift_of_the_barrier": "the same sign in all, with a spread of 0.01 eV"}, "relaxed_structure": {"r²SCAN": {"bonds_angstrom": {"Al256": {"O95": 1.79, "O247": 1.81, "O107": 1.86, "O83": 1.92, "O101": 2.06}}, "new_bonds_between_host_atoms_angstrom": {"Mo71–O79": 2.08}, "largest_move_of_a_host_atom_angstrom": {"within 5 Å": 1.78, "beyond": 0.18}, "near_atoms_angstrom": {"Al256": [0.0, 0.0, 0.0], "O95": [1.43, 0.87, 0.63], "O247": [0.71, -1.07, -1.27], "O107": [-1.23, 0.69, 1.21], "O83": [-0.14, 1.32, -1.38], "O101": [0.8, -1.55, 1.1], "O97": [-1.89, -1.8, 0.97], "Hf87": [1.44, 2.53, -0.61], "Hf111": [2.29, -0.31, 2.07], "Hf85": [1.96, -2.53, -0.53], "O103": [0.1, 3.32, 1.01], "Mo61": [0.85, -1.02, -3.28], "Hf113": [-0.42, -2.54, 2.47], "Hf110": [-2.97, -0.34, 2.0], "Mo65": [-1.42, 1.03, -3.17], "Hf115": [-1.16, 2.4, 2.45], "O245": [2.76, 1.39, -1.9]}}}, "electrons": {"HSE06": {"oxide_edges_nearest_the_defect_in_the_clean_stack_eV": {"valence": -3.97, "conduction": 1.71}, "those_edges_as_the_layer_of_defects_shifts_them_eV": {"valence": -3.92, "conduction": 1.76}, "peaks_that_it_adds_in_that_gap": "none found", "bader_electrons_gained_by_the_electrode": -0.53, "bader_charges": {"Al256": 2.57, "O95": -1.47, "O247": -1.41, "O107": -1.5, "O83": -1.4, "O101": -1.46}, "their_changes_from_the_clean_stack": {"O95": -0.12, "O247": -0.11, "O107": -0.12, "O83": -0.09, "O101": -0.06}, "spin_on_the_near_atoms_muB": 0.0, "shift_of_the_oxide's_bands_eV_by_distance_from_that_interface": {"5 Å": 0.06, "8 Å": 0.02, "11 Å": 0.02, "14 Å": 0.01, "17 Å": 0.0}}, "LAK": {"oxide_edges_nearest_the_defect_in_the_clean_stack_eV": {"valence": -3.34, "conduction": 1.46}, "those_edges_as_the_layer_of_defects_shifts_them_eV": {"valence": -3.3, "conduction": 1.51}, "peaks_that_it_adds_in_that_gap": "none found", "bader_electrons_gained_by_the_electrode": -0.53, "bader_charges": {"Al256": 2.59, "O95": -1.48, "O247": -1.42, "O107": -1.5, "O83": -1.42, "O101": -1.46}, "their_changes_from_the_clean_stack": {"O95": -0.12, "O247": -0.11, "O107": -0.12, "O83": -0.09, "O101": -0.06}, "spin_on_the_near_atoms_muB": 0.0, "shift_of_the_oxide's_bands_eV_by_distance_from_that_interface": {"5 Å": 0.06, "8 Å": 0.02, "11 Å": 0.02, "14 Å": 0.01, "17 Å": 0.0}}, "r²SCAN": {"oxide_edges_nearest_the_defect_in_the_clean_stack_eV": {"valence": -3.27, "conduction": 1.31}, "those_edges_as_the_layer_of_defects_shifts_them_eV": {"valence": -3.22, "conduction": 1.36}, "peaks_that_it_adds_in_that_gap": "none found", "bader_electrons_gained_by_the_electrode": -0.51, "bader_charges": {"Al256": 2.58, "O95": -1.46, "O247": -1.39, "O107": -1.48, "O83": -1.39, "O101": -1.44}, "their_changes_from_the_clean_stack": {"O95": -0.13, "O247": -0.12, "O107": -0.12, "O83": -0.09, "O101": -0.06}, "spin_on_the_near_atoms_muB": 0.0, "shift_of_the_oxide's_bands_eV_by_distance_from_that_interface": {"5 Å": 0.06, "8 Å": 0.02, "11 Å": 0.02, "14 Å": 0.01, "17 Å": 0.0}}, "PBEsol": {"oxide_edges_nearest_the_defect_in_the_clean_stack_eV": {"valence": -2.92, "conduction": 1.05}, "those_edges_as_the_layer_of_defects_shifts_them_eV": {"valence": -2.88, "conduction": 1.09}, "peaks_that_it_adds_in_that_gap": "none found", "bader_electrons_gained_by_the_electrode": -0.47, "bader_charges": {"Al256": 2.52, "O95": -1.4, "O247": -1.34, "O107": -1.43, "O83": -1.33, "O101": -1.39}, "their_changes_from_the_clean_stack": {"O95": -0.13, "O247": -0.12, "O107": -0.13, "O83": -0.1, "O101": -0.07}, "spin_on_the_near_atoms_muB": 0.0, "shift_of_the_oxide's_bands_eV_by_distance_from_that_interface": {"5 Å": 0.05, "8 Å": 0.02, "11 Å": 0.02, "14 Å": 0.01, "17 Å": 0.0}}}, "run_times": ["search of the defect's forms with the learned potential PET-MAD (255 atoms): 342 s on 16 vCPUs (AMD EPYC).", "relaxation with r²SCAN, 4 runs (255 atoms): 154 to 888 s each on 16 vCPUs (AMD EPYC).", "single point with r²SCAN, 4 runs (255 atoms): 282 to 1,849 s each on 32 vCPUs (AMD EPYC).", "relaxations with a learned potential, and not DFT (255 atoms): 17 s on one shared H100.", "single point with HSE06 (255 atoms): 253 s on one H100.", "single point with HSE06 (255 atoms): 344 s on one H200.", "single point with LAK, 2 runs (255 atoms): 1,455 to 2,935 s each on 32 vCPUs (AMD EPYC, Intel Xeon).", "single point with PBEsol, 2 runs (255 atoms): 464 to 971 s each on 32 vCPUs (AMD EPYC)."]}